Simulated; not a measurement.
{"formula": "Ag2HgGeSe2S2", "space_group": "C2", "property": "phonon spectrum", "method": {"name": "harmonic phonons by finite displacements in r²SCAN+rVV10", "program": "Our DFT code for the forces and phonopy 4.13 for the interpolation, with our own scripts for the force constants and sums", "known_error": "In our tests of r²SCAN, 11 of 136 crystals with a measured structure had an imaginary mode, and in 7 crystals whose lowest mode was at 20i to 73i cm⁻¹, VASP's lay within 9 cm⁻¹ of it."}, "notes": ["The LO–TO splitting is from Born charges and ε∞ found by perturbation theory in our DFT code with r²SCAN.", "The optical frequencies at Γ are without the shift of the longitudinal modes.", "The zone's boundary is listed only where a wave doubles the cell.", "A negative frequency is an imaginary one.", "Wavevectors q are in the reciprocal axes of the conventional cell.", "The values leave out spin–orbit coupling.", "The remaining notes are on the crystal's structure and ground state.", "r²SCAN+rVV10 puts Cu's and Ag's filled d levels too high, so such a compound's gap is typically 0.6 to 1.1 eV too narrow, and can close."], "caution": "Some of these results are doubtful; see the notes after them.", "structure": {"cell": {"a": 12.978, "b": 5.687, "c": 5.764, "beta": 115.45}, "sites": [["Ag", "4c", 0.2427, 0, 0.2915], ["Hg", "2a", 0, 0.3998, 0], ["Ge", "2b", 0, 0.9313, 0.5], ["Se", "4c", 0.1313, 0.1796, 0.829], ["S", "4c", 0.1072, 0.7241, 0.3598]], "relaxed_in": "r²SCAN+rVV10", "starting_structure": "a calculated one from the Open Quantum Materials Database"}, "values": {"has_imaginary_modes": true, "most_imaginary_frequency_cm-1": -8, "most_imaginary_at": "q = (1/2, 0, 1/4)", "highest_frequency_cm-1": 394, "optical_frequencies_at_gamma_cm-1": [23, 26, 41, 41, 55, 62, 100, 108, 126, 151, 157, 166, 183, 224, 227, 241, 255, 257, 258, 350, 376], "highest_longitudinal_frequency_at_gamma_cm-1": 394, "frequencies_at_zone_boundary_cm-1": {"q = (0, 0, 1/2)": [-4, 18, 27, 33, 43, 50, 58, 63, 74, 109, 113, 126, 148, 153, 166, 180, 230, 231, 238, 244, 256, 278, 355, 380], "q = (1, 0, 0)": [4, 20, 26, 30, 31, 39, 54, 56, 86, 100, 114, 132, 148, 153, 167, 177, 230, 231, 240, 245, 258, 268, 353, 382], "q = (1, 0, 1/2)": [5, 24, 29, 39, 41, 47, 55, 64, 85, 108, 113, 125, 142, 160, 164, 175, 220, 236, 243, 248, 254, 265, 360, 383], "q = (1/2, 1/2, 0)": [12, 26, 29, 34, 38, 50, 58, 63, 82, 108, 110, 129, 145, 158, 168, 170, 225, 235, 237, 252, 258, 264, 364, 377], "q = (1/2, 1/2, 1/2)": [19, 25, 27, 28, 33, 45, 48, 62, 80, 105, 116, 132, 139, 158, 165, 171, 226, 234, 242, 250, 259, 261, 355, 382]}, "dispersion_cm-1": {"(ζ, 0, 0)": {"ζ = 0": [0, 0, 0, 24, 25, 41, 42, 56, 62, 100, 110, 127, 152, 157, 166, 184, 224, 227, 242, 255, 258, 265, 350, 383], "ζ = 1/6*": [-5, 9, 14, 24, 27, 40, 42, 56, 62, 100, 111, 127, 151, 157, 166, 184, 225, 227, 242, 255, 257, 265, 350, 383], "ζ = 1/4*": [-3, 11, 19, 25, 29, 39, 43, 56, 62, 100, 112, 127, 151, 157, 166, 183, 225, 227, 241, 255, 257, 266, 350, 383], "ζ = 1/2*": [13, 15, 22, 29, 33, 37, 52, 59, 63, 101, 114, 128, 150, 155, 167, 181, 227, 230, 238, 253, 256, 267, 352, 383], "ζ = 3/4*": [10, 20, 24, 30, 31, 38, 54, 57, 77, 101, 114, 130, 148, 154, 167, 178, 228, 234, 236, 249, 257, 268, 353, 382], "ζ = 1": [4, 20, 26, 30, 31, 39, 54, 56, 86, 100, 114, 132, 148, 153, 167, 177, 230, 231, 240, 245, 258, 268, 353, 382]}, "(0, ζ, 0)": {"ζ = 0": [0, 0, 0, 23, 26, 41, 45, 55, 62, 108, 110, 126, 151, 161, 166, 183, 224, 228, 241, 257, 257, 264, 368, 376], "ζ = 1/4*": [17, 18, 24, 29, 39, 43, 52, 58, 62, 109, 110, 125, 148, 160, 167, 178, 226, 227, 241, 255, 256, 264, 367, 376], "ζ = 1/2*": [8, 27, 28, 34, 41, 48, 60, 63, 79, 108, 111, 128, 146, 158, 168, 170, 225, 231, 242, 249, 258, 263, 365, 376], "ζ = 3/4*": [3, 28, 30, 33, 34, 41, 59, 61, 85, 102, 114, 132, 147, 155, 168, 172, 227, 232, 243, 244, 260, 265, 359, 380], "ζ = 1": [4, 20, 26, 30, 31, 39, 54, 56, 86, 100, 114, 132, 148, 153, 167, 177, 230, 231, 240, 245, 258, 268, 353, 382]}, "(0, 0, ζ)": {"ζ = 0": [0, 0, 0, 25, 25, 41, 42, 55, 62, 100, 110, 132, 151, 157, 166, 185, 226, 227, 242, 255, 258, 275, 350, 380], "ζ = 1/8*": [8, 13, 22, 26, 30, 39, 43, 55, 63, 100, 110, 132, 149, 158, 166, 184, 225, 229, 242, 255, 257, 276, 351, 380], "ζ = 1/4*": [13, 15, 25, 31, 38, 43, 54, 57, 65, 103, 109, 132, 146, 158, 167, 182, 225, 230, 240, 252, 256, 276, 353, 380], "ζ = 3/8*": [8, 16, 26, 33, 41, 48, 58, 63, 71, 107, 110, 129, 146, 155, 167, 180, 227, 231, 238, 247, 256, 277, 355, 380], "ζ = 1/2": [-4, 18, 27, 33, 43, 50, 58, 63, 74, 109, 113, 126, 148, 153, 166, 180, 230, 231, 238, 244, 256, 278, 355, 380]}}, "density_of_states": {"bin_width_cm-1": 20, "percent_of_modes": [5, 16, 10, 5, 2, 8, 4, 8, 8, 0, 0, 10, 10, 4, 0, 0, 0, 3, 2, 3], "percent_imaginary": 0.1}, "mean_frequency_cm-1": null, "zero_point_energy_meV_per_atom": null, "vibrational_entropy_J_per_K_mol_atoms": null, "isochoric_heat_capacity_J_per_K_mol_atoms": null}, "ground_state": {"method": "r²SCAN+rVV10", "program": "our DFT code", "energy_above_hull_meV_per_atom": 21, "magnetic_order": "none"}, "notes_on_the_results": {"notes": ["The force constants are from frozen waves at 6 distinct wavevectors, on a superlattice that is at least 11 Å across. One more wave was calculated, where the interpolation was imaginary.", "There are imaginary modes at 2 of the 7 wavevectors that were calculated. The lowest calculated mode is 8i cm⁻¹ at q = (1/2, 0, 1/4). It has 71% of its kinetic energy on Ag and 18% on Se. Ag moves furthest. So the crystal would probably distort at 0 K, unless zero-point motion prevents it. Heat can make such a structure stable, which harmonic phonons can't show.", "The sums over the modes don't count as values, since they need every mode to be real. With every imaginary mode taken as a real one of the same size, the sums over the zone give a mean frequency of 149 cm⁻¹, a zero-point energy of 27.6 meV per atom, and at 298 K an entropy of 42.9 and a heat capacity of 23.5 J/(K·mol of atoms). The lowest gap in the spectrum runs from 86 to 100 cm⁻¹.", "The dispersion's lines are in the reciprocal axes of the conventional cell, and run from Γ up to the wave that doubles the primitive cell. A point with * is interpolated, which is least sure for the lowest branches, and can make a real mode imaginary. At ζ = 0 the longitudinal modes have their shift for that direction. Here the interpolation may well make the lowest modes too soft.", "The remaining notes are on the crystal's structure and ground state.", "The crystal's relaxation moved far from the starting structure."]}, "run_times": {"this_property": ["Our DFT code, r²SCAN+rVV10 single point, 127 runs: from 12 s (8 atoms, 288 k-points) to 1.7 min (32 atoms, 80 k-points) on 16 vCPUs (AMD EPYC), summing to 79 min.", "Our DFT code, r²SCAN DFPT permittivity and Born charges with their ground state (8 atoms, 200 k-points, further k-points of its own for the field's response): 72 s on 16 vCPUs (AMD EPYC).", "phonopy, phonon spectrum and thermal properties from given force constants (8 atoms): 3 s on 4 vCPUs (AMD EPYC).", "phonopy, phonon density of states from given force constants (8 atoms): 2 s on 4 vCPUs (AMD EPYC).", "phonopy, phonon dispersion from given force constants (8 atoms): 2 s on 4 vCPUs (AMD EPYC).", "Together these used 21 vCPU-hours."]}}